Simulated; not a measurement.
{"material": "BaCu2As2", "space_group": "I4/mmm (139)", "method": "Plane-wave PAW DFT in our DFT code, on a perfect, fully ordered crystal, which may really be disordered, or stable only at another pressure or temperature. The main method, r²SCAN, relaxed it at 0 K within its space group, and searched its primitive cell for a lower electronic or magnetic state. Its Fermi surface is in r²SCAN, PBEsol, LAK (the meta-GGA of Lebeda, Aschebrock and Kümmel), HSE06 and r²SCAN with spin–orbit coupling, all from that structure and any moments, with no further search. Spin–orbit coupling is left out unless it's named. The interpolated bands were cut into sheets at a row of energies, for a thermal mean at 295 K, and Chambers's formula was summed over the electrons' semiclassical orbits on them, without magnetic breakdown. Except in any section on phonons, the scattering isn't calculated. Every state is assumed to have either the same mean free path λ or the same relaxation time, whose size then cancels from the weak-field Hall coefficient.", "definitions": "The Hall tensor R is that of E = (R B) × J, and is negative for electrons. Its mean is a third of its trace. The Hall density is 1/|eR|, from that mean, and counts the carriers only for a single round pocket. ρλ is the resistivity times an equal path, and its mean is that of the mean conductivity. The Hall mobility is the size of the mean R over the mean resistivity, so in an anisotropic metal it mixes directions. It's left out where the anisotropy is extreme, or puts it above the mobility for every choice of axes. The ballistic conductance is per area of the named plane. x lies along a, y in the plane of a and b, and z at right angles to both.", "tests": "Our tests, as shares of a Hall tensor's largest component (or of 0.5e-10 m³/C, if that is more), for assumed scattering: in the main method, finer meshes and sheets moved about 4,000 metals' tensors at 0 K by a median 0.3%, about one in 100 by over 10%, and the worst by 56%. Our own sum over the triangles stands in for the orbits where the usual sheets failed, where ρλ differs over tenfold between directions, or where the tensors at 0 and 295 K lie very far apart. In PBEsol, VASP with BoltzTraP2 repeated 131 cells of up to 8 atoms within a median 2.5% for equal paths and 5% for equal times, though a tenth were over about 20% off, and the worst 73%. The finer settings moved the mean transverse magnetoresistance at 100 T nm by a median 0.3% of itself and up to 20%, where it's over 0.001%. HSE06's k-mesh is twice as coarse as the others', and neither it nor the phonons' meshes were tested.", "lab_check": "Our Hall coefficients missed their lab check, which was fixed beforehand for equal paths. In 15 nonmagnetic compounds at room temperature, two of them silicides and none an aluminide, the main method's differed from the measured ones by a median 59%, with one sign wrong, and 5 of 14 elements' signs were wrong too. For equal times the compounds' differed by 57%, with no sign wrong. With the phonons' own scattering they differed by 39%, with no sign wrong, in the 14 that gave a value. Most of the measurements are of films or were read off figures, and three doubtful ones were left out. Other studies of three of our worst misses, which we looked for only afterwards, differ from those used by up to tenfold and lie nearer to ours, so these figures may overstate our errors up to twofold.", "series": ["Crystals in I4/mmm with 2 As, 1 Ba and 2 X in the primitive cell: Hall coefficients"], "doubts": ["Some of these results are doubtful; see the notes after them."], "with_the_phonons'_scattering": "Its phonons weren't calculated, so its stability is unchecked too.", "Hall_coefficient_at_295_K_for_assumed_scattering_1e-10_m3_C": {"r²SCAN": {"equal_mean_free_paths": {"field along a": 1.02, "field along c": 1.19, "mean": 1.08}, "equal_relaxation_times": {"field along a": 2.97, "field along c": 0.922, "mean": 2.29}}, "PBEsol": {"equal_mean_free_paths": {"field along a": 0.791, "field along c": 1.0, "mean": 0.862}, "equal_relaxation_times": {"field along a": 2.26, "field along c": 0.62, "mean": 1.71}}, "LAK": {"equal_mean_free_paths": {"field along a": 1.08, "field along c": 1.31, "mean": 1.16}, "equal_relaxation_times": {"field along a": 2.94, "field along c": 1.0, "mean": 2.3}}, "HSE06": {"equal_mean_free_paths": {"field along a": 1.3, "field along c": 1.21, "mean": 1.27}, "equal_relaxation_times": {"field along a": 3.24, "field along c": 1.36, "mean": 2.62}}, "r²SCAN with spin–orbit coupling": {"equal_mean_free_paths": {"field along a": 0.982, "field along c": 1.15, "mean": 1.04}, "equal_relaxation_times": {"field along a": 2.94, "field along c": 0.925, "mean": 2.27}}}, "its_mean_for_equal_paths": {"sign": "All 5 methods with a value have it positive, though they share that assumption.", "range_across_methods_1e-10_m3_C": 0.408, "as_percent_of_their_mean_size": 38.0}, "from_that_mean": {"r²SCAN": {"sign": "as of holes", "Hall_density_1e22_per_cm3": 5.79, "Hall_density_per_atom": 1.2, "Hall_mobility_for_each_nm_of_path_cm2_V_s": 0.709}, "PBEsol": {"sign": "as of holes", "Hall_density_1e22_per_cm3": 7.24, "Hall_density_per_atom": 1.51, "Hall_mobility_for_each_nm_of_path_cm2_V_s": 0.592}, "LAK": {"sign": "as of holes", "Hall_density_1e22_per_cm3": 5.38, "Hall_density_per_atom": 1.12, "Hall_mobility_for_each_nm_of_path_cm2_V_s": 0.751}, "HSE06": {"sign": "as of holes", "Hall_density_1e22_per_cm3": 4.93, "Hall_density_per_atom": 1.03, "Hall_mobility_for_each_nm_of_path_cm2_V_s": 0.77}, "r²SCAN with spin–orbit coupling": {"sign": "as of holes", "Hall_density_1e22_per_cm3": 6.01, "Hall_density_per_atom": 1.25, "Hall_mobility_for_each_nm_of_path_cm2_V_s": 0.678}}, "by_band_in_r²SCAN_for_equal_paths": {"about": "The bands near the Fermi level, upwards in energy, but for those with next to no part. Two that a screw axis sticks together on a face of the zone count as one.", "bands": [{"percent_of_the_conductivity": 12.9, "part_of_the_mean_Hall_coefficient_1e-10_m3_C": 1.16}, {"percent_of_the_conductivity": 44.7, "part_of_the_mean_Hall_coefficient_1e-10_m3_C": 1.1}, {"percent_of_the_conductivity": 42.4, "part_of_the_mean_Hall_coefficient_1e-10_m3_C": -1.19}]}, "magnetoresistance": {"about": "The rise of the resistivity in a field, in % and to no finer than 0.001, for equal paths. It depends only on the field times the path. A mean is over fields and currents along x, y and z. These values have no lab check.", "transverse_mean": {"r²SCAN": {"100 T nm": 1.4, "1000 T nm": 36.0}, "PBEsol": {"100 T nm": 1.6, "1000 T nm": 42.0}, "LAK": {"100 T nm": 1.2, "1000 T nm": 33.0}, "HSE06": {"100 T nm": 1.1, "1000 T nm": 32.0}, "r²SCAN with spin–orbit coupling": {"100 T nm": 1.3, "1000 T nm": 36.0}}, "longitudinal_mean": {"r²SCAN": {"100 T nm": 0.52, "1000 T nm": 9.7}, "PBEsol": {"100 T nm": 0.7, "1000 T nm": 13.0}, "LAK": {"100 T nm": 0.41, "1000 T nm": 8.4}, "HSE06": {"100 T nm": 0.34, "1000 T nm": 8.8}, "r²SCAN with spin–orbit coupling": {"100 T nm": 0.45, "1000 T nm": 9.5}}, "in_r²SCAN_at_100_T_nm": {"field along x": {"current along x": 0.35, "current along y": 0.68, "current along z": 2.5}, "field along y": {"current along x": 0.68, "current along y": 0.35, "current along z": 2.5}, "field along z": {"current along x": 0.94, "current along y": 0.94, "current along z": 0.84}}}, "Fermi_surface": {"r²SCAN": {"rho_lambda_1e-16_ohm_m2": {"along a": 12.9, "along c": 23.8, "mean": 15.2}, "mean_speed_1e5_m_s": 5.72, "ballistic_conductance_1e15_S_m2": {"(001)": 0.359, "(100)": 0.546, "(110)": 0.533, "(101)": 0.53, "(111)": 0.531}}, "PBEsol": {"rho_lambda_1e-16_ohm_m2": {"along a": 12.6, "along c": 20.8, "mean": 14.6}, "mean_speed_1e5_m_s": 5.67, "ballistic_conductance_1e15_S_m2": {"(001)": 0.395, "(100)": 0.558, "(110)": 0.551, "(101)": 0.545, "(111)": 0.55}}, "LAK": {"rho_lambda_1e-16_ohm_m2": {"along a": 13.1, "along c": 24.3, "mean": 15.4}, "mean_speed_1e5_m_s": 5.72, "ballistic_conductance_1e15_S_m2": {"(001)": 0.355, "(100)": 0.542, "(110)": 0.524, "(101)": 0.525, "(111)": 0.522}}, "HSE06": {"rho_lambda_1e-16_ohm_m2": {"along a": 13.6, "along c": 28.4, "mean": 16.4}, "mean_speed_1e5_m_s": 6.72, "ballistic_conductance_1e15_S_m2": {"(001)": 0.314, "(100)": 0.513, "(110)": 0.501, "(101)": 0.495, "(111)": 0.497}}, "r²SCAN with spin–orbit coupling": {"rho_lambda_1e-16_ohm_m2": {"along a": 12.9, "along c": 24.2, "mean": 15.3}, "mean_speed_1e5_m_s": 5.68, "ballistic_conductance_1e15_S_m2": {"(001)": 0.355, "(100)": 0.545, "(110)": 0.53, "(101)": 0.528, "(111)": 0.527}}}, "at_0_K": {"Hall_coefficient_1e-10_m3_C": {"r²SCAN": {"equal_mean_free_paths": {"field along a": 0.799, "field along c": 1.27, "mean": 0.957}, "equal_relaxation_times": {"field along a": 3.06, "field along c": 0.956, "mean": 2.36}}}, "largest_change_of_a_component_with_finer_meshes_and_sheets_in_r²SCAN": {"equal_mean_free_paths": {"1e-10_m3_C": 0.001, "percent_of_the_largest_component": 0.1}, "equal_relaxation_times": {"1e-10_m3_C": 0.004, "percent_of_the_largest_component": 0.1}}}, "copper_calculated_likewise": {"Hall_coefficient_at_295_K_1e-10_m3_C": {"with_the_phonons'_scattering": {"r²SCAN": -0.399, "PBEsol": -0.389, "RPBE": -0.477}, "equal_mean_free_paths": {"r²SCAN": -0.357, "PBEsol": -0.358, "LAK": -0.35, "HSE06": -0.375}, "equal_relaxation_times": {"r²SCAN": -0.452, "PBEsol": -0.453, "LAK": -0.444, "HSE06": -0.472}}, "transverse_magnetoresistance_at_100_T_nm_percent": {"r²SCAN": 0.027, "PBEsol": 0.027, "LAK": 0.027, "HSE06": 0.028}}, "structure_in_r²SCAN": {"conventional_cell": {"lengths_A": [4.1921, 4.1921, 11.8334], "angles_deg": [90.0, 90.0, 90.0]}, "primitive_vectors_A": [[-2.096, 2.096, 5.9167], [2.096, -2.096, 5.9167], [2.096, 2.096, -5.9167]], "fractional_sites": [["Ba", 0.0, 0.0, 0.0], ["Cu", 0.75, 0.25, 0.5], ["Cu", 0.25, 0.75, 0.5], ["As", 0.357, 0.357, 0.0], ["As", 0.643, 0.643, 0.0]]}, "notes_on_the_results": {"doubts": ["In HSE06 the program warned of a possible lower state, with a gap or unpaired spins, though true metals can get that warning too. None was searched for."]}, "run_times": ["r²SCAN relaxation of the crystal, with a search for lower electronic states, in our DFT code (5 atoms): 334 s on 32 vCPUs (Intel Xeon).", "r²SCAN Fermi sheets at 295 K, with their orbits in a magnetic field, in our DFT code (5 atoms): 113 s on 16 vCPUs (AMD EPYC).", "r²SCAN Fermi sheets at 0 K, with their orbits in a magnetic field, in our DFT code, 2 runs (5 atoms): 49 to 50 s each on 16 vCPUs (AMD EPYC, AMD EPYC 9755).", "PBEsol Fermi sheets at 295 K, with their orbits in a magnetic field, in our DFT code (5 atoms): 288 s on 16 vCPUs (Intel Xeon).", "LAK Fermi sheets at 295 K, with their orbits in a magnetic field, in our DFT code (5 atoms): 141 s on 16 vCPUs (Intel Xeon).", "HSE06 Fermi sheets at 295 K, with their orbits in a magnetic field, in our DFT code (5 atoms): 116 s on 16 vCPUs (AMD EPYC).", "r²SCAN with spin–orbit coupling Fermi sheets at 295 K, with their orbits in a magnetic field, in our DFT code (5 atoms): 139 s on 16 vCPUs (AMD EPYC)."]}